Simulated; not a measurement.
{"fragment": "Me-amd", "formula": "C4H9N2", "abbreviations": {"Me-amd": "N,N'-dimethylacetamidinate, C4H9N2"}, "face": "IrSi(011)", "about": "Part of a network of reactions for the thermal atomic layer deposition of IrSi on itself. The slab was cut from the crystal at rev-vdW-DF2's lattice (a = 5.556, b = 3.295, c = 6.265 Å), and is 7.4 Å thick, with its lowest 50% of atoms held and Si outermost. In rev-vdW-DF2 it had the lowest surface energy, by only 1 to 3%, of 38 endings of 9 low-index faces that aren't polar, each in its smallest cell, at chemical potentials midway between those of the film's equilibria with its two neighbouring solids. In rev-vdW-DF2's tests of this slab with Cl, CO and an adatom, a finer k-mesh than the energies' moved an energy of adsorption by up to 0.03 eV (1.6%), and more held layers by 0.07 eV (4.1%), where the percentages are of those energies' mean size.", "method": "Plane-wave PAW DFT. rev-vdW-DF2 made the structures and vibrations, from starts that learned potentials proposed, and r²SCAN+rVV10, optB88-vdW and RPBE are single points on those structures. optB88-vdW is close kin to rev-vdW-DF2, so their agreement shows little, and RPBE has no dispersion, so it binds large fragments too weakly. A star marks what is adsorbed. Each fragment is alone in its cell on a clean face, where a film that grows is crowded and rough. Energies are electronic, with no zero-point energy unless they say so. The slab is Ir48Si48, with its lowest 48 atoms held, in a cell of 1.57 nm² by 25 Å, with a dipole correction. Its k-mesh is 2×2 shifted for structures and 2×2 shifted for energies, which are extrapolated from a Gaussian smearing of 0.2 eV. Each energy had a search for lower electronic states. rev-vdW-DF2's also tested for a magnet, and the other methods have spin only where it found one. Free molecules and solids were relaxed in rev-vdW-DF2 too, in cells and meshes of their own, and each method has one cutoff for them and the slab. Atoms count as bonded within 1.22 times the sum of their covalent radii plus 0.1 Å, and hollows of different stacking aren't told apart. Wavenumbers are with the slab held still, so by the reduced mass the stretch of a bond to one of its atoms is too low, by up to about half where that atom is much the lighter.", "search": "The learned potential PET-MAD relaxed 112 starts, which were made by docking it at random sites. It then tried 96 changes to the lowest. Another learned potential relaxed 144 more starts. DFT relaxed 5 of the proposed structures.", "known_errors": ["Against 9 binding energies of H, O and small molecules on Ru, Rh and Ir, derived from measurements, the mean absolute error was 0.33 eV (29% of the mean size) in rev-vdW-DF2, 0.49 (43%) in r²SCAN+rVV10, 0.33 (29%) in optB88-vdW and 0.29 (25%) in RPBE. In rev-vdW-DF2, all of them were too strong. RPBE's error is mostly that of NH₃ and two alkanes, which it binds too weakly or not at all. In rev-vdW-DF2, 7 differences between them of over 0.2 eV (0.61 on average) were 25% off, and 100% had the right sign. So rev-vdW-DF2 missed our pass mark (0.2 eV and 25%, with differences under 50% off and 85% right in sign). Trends between faces are barely tested. No measured case had a halogen, a precursor or a large ligand, or was on Mo or a compound.", "A random 75 early fragments were searched again, about three times as hard and from another seed. In rev-vdW-DF2 that found a state over 0.1 eV lower (3% of a mean formation energy) in 6 of them, by at most 0.8 eV. The larger ones among them had had about 50 to 65 starts on PET-MAD, where later ones have 112."], "first_starts_that_became_something_else_on_PET-MAD": {"CH3NC(CH3)NCH2* + H*": 2, "cyclo[C(CH3)N(CH3)N(CH3)]*": 1, "CH3CNCH3* + CH3N*": 1}, "formation_energy_eV": {"reaction": "4 CH4(g) + 2 NH3(g) → Me-amd* + 6.5 H2(g)", "rev-vdW-DF2": 2.43, "r²SCAN+rVV10": 2.74, "optB88-vdW": 2.33, "RPBE": 4.25, "range": "1.92 eV, 65% of their mean size (0.41 eV without RPBE)", "signs": "agree"}, "in_rev-vdW-DF2": {"bonded": "N to 1 Si (×2)", "bonds_to_the_slab_Å": {"N5–Si(s)": [1.85], "N11–Si(s)": [1.85]}, "own_bonds_Å": {"C1–N5": 1.48, "N5–C6": 1.35, "C6–C7": 1.51, "C6–N11": 1.35, "N11–C12": 1.48}, "bader_charge_e": -0.83, "bader_charges_e": {"C1": 0.31, "N5": -1.35, "C6": 0.99, "C7": 0.02, "N11": -1.36, "C12": 0.3}, "work_function_eV": {"clean": 4.95, "with_it": 3.83}, "largest_move_of_a_slab_atom_Å": 0.28, "poses_and_their_eV_above_it_on_the_structures_mesh": [["N to 1 Si (×2)", 0.0], ["N to 1 Ir; N to 1 Si", 0.25], ["N to 1 Ir and 1 Si; N to 1 Si", 0.49], ["N to 1 Si (×2); C to 1 Ir", 0.51], ["N to 1 Si; C to 1 Ir; N to 1 Ir and 1 Si", 0.67]], "structure_Å": "C1 0.00 0.00 2.79; H2 0.48 -0.53 3.62; H3 -0.52 -0.74 2.16; H4 -0.76 0.69 3.17; N5 0.99 0.70 1.94; C6 1.85 1.54 2.54; C7 1.71 1.71 4.03; H8 0.66 1.73 4.32; H9 2.18 2.63 4.39; H10 2.18 0.86 4.57; N11 2.83 2.25 1.93; C12 3.84 2.93 2.76; H13 4.24 2.25 3.53; H14 4.67 3.22 2.10; H15 3.45 3.85 3.23; Si(s) 0.80 0.27 0.14; Si(s) 3.05 2.60 0.13"}, "run_times": ["a search for a fragment's poses with the learned potential PET-MAD (111 atoms): 761 s on 16 vCPUs (AMD EPYC).", "relaxations with a learned potential, and not DFT (111 atoms): 37 s on one shared H100.", "rev-vdW-DF2 relaxation of a slab, 6 runs (96 to 111 atoms): 55 to 1,540 s each on 16 vCPUs (AMD EPYC, Intel Xeon).", "rev-vdW-DF2 single point on a slab, with a search for lower electronic states, 3 runs (96 to 111 atoms): 29 to 311 s each on 16 vCPUs (AMD EPYC).", "r²SCAN+rVV10 single point on a slab, with a search for lower electronic states, 2 runs (96 to 111 atoms): 116 to 721 s each on 16 vCPUs (AMD EPYC, Intel Xeon).", "optB88-vdW single point on a slab, with a search for lower electronic states, 2 runs (96 to 111 atoms): 31 to 42 s each on 16 vCPUs (AMD EPYC).", "RPBE single point on a slab, with a search for lower electronic states, 2 runs (96 to 111 atoms): 21 to 129 s each on 16 vCPUs (AMD EPYC, Intel Xeon).", "rev-vdW-DF2 force constants of an adsorbate by finite differences in the DFT code, 3 runs (111 atoms): 475 to 2,517 s each on 16 vCPUs (AMD EPYC, Intel Xeon)."]}